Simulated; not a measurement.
{"material": "amorphous La₂O₃", "defect": "Lu in place of La", "method": "These results are calculated by density functional theory, in the hybrid HSE06 unless a key names another functional. The film is modelled by 6 periodic cells, with no surface, which were chosen from 9 for a low energy and a wide gap. First the learned potential PET-MAD-S 1.6 quenched them from the melt at about 400 K/ps, with springs to keep hot anions from pairing. r²SCAN then aged each by keeping whichever of over 100 local disturbances lowered it, and r²SCAN+rVV10 relaxed it to zero stress. Plain r²SCAN then relaxed its atoms once more. Each site is a random La atom of a cell. The film only relaxes about the defect, and isn't melted or annealed with it, so an impurity that was there during growth may be bonded otherwise. Our plane-wave PAW DFT code relaxed each charge at fixed volume and spin, first in r²SCAN (500 eV) from distorted starts and from the neighbouring charges' structures, and then in HSE06 (450 eV) from the best of those, at Γ. Spin–orbit coupling and zero-point motion are left out. Charged cells have Kumagai and Oba's correction, and vertical levels that of Gake et al., both in our own code, with the film's dielectric constants from perturbation theory in r²SCAN, at Γ in one to three of its cells.", "known_error": "In our tests, mostly on vacancies, H and main-group guests in oxides and nitrides, a site's thermodynamic level in HSE06 moved by 0.05 eV in VASP at the same structures (root mean square), by 0.2 in a cell four times as large, and by 0.2 with 60% more starts, which moved a mean of six sites by 0.1. Most hardly moved, and a few by 1 eV or more. Those starts moved HSE06's vertical levels by 0.4 eV, and formation energies in both HSE06 and r²SCAN by 0.2, apart from two sites in Si₃N₄. Where we compared them, HSE06's gaps of such cells lay from about 1.5 eV under measured ones (SiO₂ and AlN) to about 1 over (Nb₂O₅), so whether a level near an edge is in a real film's gap isn't settled.", "check_against_measurements": "In HSE06, eleven vertical levels in amorphous oxides were 0.9 eV from measured absorption, photoemission and detrapping energies (root mean square), which misses our bar of 0.6, though an absorption also has the attraction that these leave out. The error in a change was 1.2 eV, against 2.1 for predicting none. HSE06's thermodynamic levels in two silicate glasses failed against redox potentials in melts: under 80% of pairs were in order, and changes were worse than predicting none. A melt compensates each charge and these cells don't, and the errors follow the defect's charge, by about 1 eV for each unit.", "definitions": "A level is the Fermi level at which two relaxed charges are equal in energy, whatever barrier lies between them. A vertical level keeps the atoms of its first charge, and has no attraction between electron and hole. Each method's edges are its own highest filled and lowest empty levels of the same cell with nothing added. They can be tail states, and they and the film's own traps can lie on the miscoordinated atoms that a fast quench leaves. U is the level at which a charge gains an electron less that at which it loses one. It is given only at sites where every carrier is on or beside the defect, and the spin on the Lu changes in both steps with no bond between anions made or broken, so its mean needn't be the difference of the mean levels. A carrier counts as spread if under about half of it lies in a sphere of 15 atoms' volume. So small a cell can't hold a shallow, hydrogen-like state. A state with no unpaired electron is spin-restricted. Each method has its own state of each charge, which is the lowest that it found, except that one with a spread carrier has to be 0.7 eV lower to count, and one with a carrier trapped elsewhere 0.5 eV. Charges that weren't tried can be lower, as the film itself can trap further carriers. A bond is any contact within 0.45 Å of the covalent radii's sum that no third atom bridges at over 80°. Formation energies have the Fermi level at the method's own valence edge, and exchange atoms with hcp Lu and double hcp La. They leave out what the glass itself gained, where undoing the defect shows a gain. If the Lu held all the change, its formal valence would be the charge plus 3.", "charges_tried": ["+1", "0", "−1"], "sites": 5, "further_sites_left_out_as_their_cells_began_to_crystallise_in_the_search": ["site 2 of 6"], "levels": [{"charges": "+1/0", "above_valence_edge_in_hse06_ev": {"mean": 0.66, "standard_deviation": 0.35, "sites": 5}, "below_conduction_edge_in_hse06_ev": {"mean": 4.08, "standard_deviation": 0.45, "sites": 5}, "above_valence_edge_by_site_in_hse06_ev": [0.19, 1.06, 0.74, 0.43, 0.91], "above_valence_edge_where_all_carriers_are_on_or_beside_the_defect_in_hse06_ev": {"mean": 0.45, "standard_deviation": 0.28, "sites": 3}, "above_valence_edge_in_r2scan_ev": {"mean": 0.05, "standard_deviation": 0.16, "sites": 5}, "notes_on_hse06": ["At 3 of the 5 sites the spin changes on the atoms beside the Lu, and hardly on the Lu itself.", "At 2 of the 5 sites a carrier lies mainly on the film's atoms beyond the defect's first neighbours at charge +1, in a trap that the film has anyway or that the defect made."]}, {"charges": "0/−1", "above_valence_edge_in_hse06_ev": {"mean": 4.2, "standard_deviation": 0.13, "sites": 5}, "below_conduction_edge_in_hse06_ev": {"mean": 0.54, "standard_deviation": 0.12, "sites": 5}, "above_valence_edge_by_site_in_hse06_ev": [4.33, 4.15, 4.15, 4.34, 4.03], "above_valence_edge_in_r2scan_ev": {"mean": 3.41, "standard_deviation": 0.1, "sites": 5}, "notes_on_hse06": ["At all 5 sites a carrier lies mainly on the film's atoms beyond the defect's first neighbours at charge −1, in a trap that the film has anyway or that the defect made."]}], "vertical_levels": [{"from_charge": "+1", "to_charge": "0", "above_valence_edge_in_hse06_ev": {"mean": 1.99, "standard_deviation": 0.63, "sites": 3}, "below_conduction_edge_in_hse06_ev": {"mean": 2.82, "standard_deviation": 0.7, "sites": 3}, "above_valence_edge_by_site_in_hse06_ev": [1.33, null, 2.58, 2.06, null], "notes_on_hse06": ["At 2 of the 5 sites there is no value, as a carrier lay away from the defect, the orbital nearest the gap wasn't the defect's, the changed state wasn't found on it, or a calculation failed. The mean leaves such sites out."]}], "states_in_hse06": [{"charge": "+1", "sites_by_where_its_carriers_lie": {"on or beside the defect": 3, "some trapped elsewhere in the film": 2}, "sites_where_it_is_the_lowest_of_the_charges_tried_somewhere_in_the_gap": 5, "sites_by_unpaired_electrons": {"1": 5}, "sites_by_element_with_most_spin": {"O": 5}, "the_guests_spin_and_bonds_are_of": "the 3 of these sites with no carrier elsewhere", "spin_on_the_added_Lu_where_the_state_has_unpaired_electrons": {"mean": -0.01, "standard_deviation": 0.0, "sites": 3}, "bonds_of_the_added_Lu": {"O": {"mean_number": 6.3, "mean_length_angstrom": 2.32}}, "formation_energy_in_r2scan_ev": {"mean": -0.43, "standard_deviation": 0.43, "sites": 5}}, {"charge": "0", "sites_where_it_is_the_lowest_of_the_charges_tried_somewhere_in_the_gap": 5, "sites_by_unpaired_electrons": {"0": 5}, "bonds_of_the_added_Lu": {"O": {"mean_number": 5.6, "mean_length_angstrom": 2.25}}, "formation_energy_in_r2scan_ev": {"mean": -0.38, "standard_deviation": 0.36, "sites": 5}}, {"charge": "−1", "sites_by_where_its_carriers_lie": {"some trapped elsewhere in the film": 5}, "sites_where_it_is_the_lowest_of_the_charges_tried_somewhere_in_the_gap": 5, "sites_by_unpaired_electrons": {"1": 5}, "sites_by_element_with_most_spin": {"La": 5}, "spin_on_the_added_Lu_where_the_state_has_unpaired_electrons": {"mean": 0.0, "standard_deviation": 0.0, "sites": 5}, "bonds_of_the_added_Lu": {"O": {"mean_number": 5.6, "mean_length_angstrom": 2.25}}, "formation_energy_in_r2scan_ev": {"mean": 3.03, "standard_deviation": 0.45, "sites": 5}}], "film": {"cells": 6, "atoms_in_a_cell": {"La": 42, "O": 63}, "atoms_of_all_its_cells_by_number_of_bonds_in_r2scan": {"La": {"5": 21, "6": 139, "7": 86, "8": 6}, "O": {"3": 15, "4": 277, "5": 82, "6": 4}}, "density_in_r2scan_rvv10_g_per_cm3": 6.2, "static_dielectric_constant_in_r2scan": 27.33, "electronic_dielectric_constant_in_r2scan": 4.31, "gap_in_hse06_ev": 4.76, "gap_in_r2scan_ev": 3.74, "cells_found_to_trap_one_hole_stably_with_nothing_added_in_hse06": "6 of 6", "level_of_that_hole_above_valence_edge_in_hse06_ev": {"mean": 0.87, "standard_deviation": 0.08, "sites": 6}, "cells_found_to_trap_one_electron_stably_with_nothing_added_in_hse06": "6 of 6", "level_of_that_electron_above_valence_edge_in_hse06_ev": {"mean": 4.09, "standard_deviation": 0.18, "sites": 6}}, "run_times": ["a batch of r²SCAN relaxations in our DFT code, 100 runs (105 atoms): 15 to 850 s each on 16 vCPUs (AMD EPYC, Intel Xeon).", "a batch of HSE06 relaxations in our DFT code, 42 runs (105 atoms): 47 to 2,089 s each on 16 vCPUs (AMD EPYC, Intel Xeon).", "a batch of HSE06 single points in our DFT code, 3 runs (105 atoms): 51 to 64 s each on 16 vCPUs (AMD EPYC)."]}